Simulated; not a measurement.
{"formula": "Mo3Te4S2", "space_group": "P3m1", "property": "lattice thermal conductivity", "of": {"temperature_K": 300}, "method": {"name": "harmonic phonons by finite displacements in r²SCAN+rVV10", "program": "Our DFT code for the forces and phonopy 4.13 for the interpolation, with our own scripts for the force constants and sums", "known_error": "In our tests of r²SCAN, 11 of 136 crystals with a measured structure had an imaginary mode, and in 7 crystals whose lowest mode was at 20i to 73i cm⁻¹, VASP's lay within 9 cm⁻¹ of it."}, "notes": ["The electrons are smeared by 0.15 eV, which weakens any anomaly that comes from the Fermi surface.", "In a metal an imaginary mode can depend on the functional: in our test on a compound without moments, one of about 70i cm⁻¹ in r²SCAN was a real 75 in PBEsol.", "The k-points can move a metal's low modes far: in our tests a denser mesh raised one by half in one metal, and made a large imaginary one real in another.", "The values leave out spin–orbit coupling."], "caution": "The crystal's structure or ground state is in some doubt; see the notes after the results.", "values": {"conductivity_W_per_m_K": null}, "structure": {"cell": {"a": 3.405, "c": 21.1}, "sites": [["Mo", "1a", 0, 0, 0], ["Mo", "1a", 0, 0, 0.344], ["Mo", "1b", "1/3", "2/3", 0.6572], ["Te", "1a", 0, 0, 0.5696], ["Te", "1a", 0, 0, 0.7448], ["Te", "1b", "1/3", "2/3", 0.0876], ["Te", "1b", "1/3", "2/3", 0.9124], ["S", "1b", "1/3", "2/3", 0.2735], ["S", "1b", "1/3", "2/3", 0.4146]], "relaxed_in": "r²SCAN+rVV10", "starting_structure": "a calculated one from the Alexandria database"}, "ground_state": {"method": "r²SCAN+rVV10", "program": "our DFT code", "energy_above_hull_meV_per_atom": 85, "magnetic_order": "none"}, "notes_on_the_results": {"notes": ["No conductivity was calculated, since the Boltzmann equation needs every phonon to be real.", "There are imaginary modes at 1 of the 4 wavevectors that were calculated. The lowest calculated mode is 10i cm⁻¹ at A. It has 49% of its kinetic energy on Te, 38% on Mo and 13% on S, and moves the atoms mostly perpendicular to c. So the crystal, as calculated, would probably distort at 0 K, unless zero-point motion prevents it. Heat can make such a structure stable, which harmonic phonons can't show.", "The remaining notes are on the crystal's structure and ground state.", "The ground state's bands, in r²SCAN+rVV10, touch or overlap only slightly, and that functional can close a real gap."]}, "run_times": {"this_property": ["Our DFT code, r²SCAN+rVV10 single point (9 atoms, 384 k-points): 15 s on 4 vCPUs (AMD EPYC).", "Our DFT code, r²SCAN+rVV10 single point, 73 runs: from 17 s (9 atoms, 384 k-points) to 1.9 min (18 atoms, 324 k-points) on 16 vCPUs, summing to 54 min.", "phonopy, phonon spectrum and thermal properties from given force constants (9 atoms): 1 s on 4 vCPUs (Intel Xeon).", "phonopy, phonon density of states from given force constants (9 atoms): 1 s on 4 vCPUs (Intel Xeon).", "Together these used 14 vCPU-hours."]}}